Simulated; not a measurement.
{"formula": "V4WAl", "space_group": "Cmmm", "property": "plasma frequency and Fermi velocity", "method": {"name": "r²SCAN", "program": "The DFT code and BoltzTraP2 26.3.1", "known_error": "In our tests on 28 metals, its plasma frequencies missed the measured ones by 13% in the median and were mostly too high, most of all in the magnets Fe and FeSn, at 1.7 and 2.6 times the measured."}, "notes": ["BoltzTraP2 interpolated the bands from 2400 irreducible k-points. The sums over the Fermi surface are at 300 K, without spin–orbit coupling. The plasma frequency is Drude's, unscreened. All electrons are taken to have one mean free path λ, which isn't calculated. Correlations that make electrons heavier are left out.", "These are the figures of the magnetic order that is given, and can change much with that order."], "caution": "The crystal's structure or ground state is in some doubt; see the notes after the results.", "values": {"plasma_frequency_eV": 2.51, "rms_fermi_velocity_1e5_m_per_s": 1.91, "resistivity_times_mean_free_path_1e-16_ohm_m2": 16.6, "lowest_plasma_frequency_eV": 2.22, "highest_plasma_frequency_eV": 2.97, "resistivity_times_mean_free_path_along_best_axis_1e-16_ohm_m2": 13.2, "resistivity_times_mean_free_path_along_worst_axis_1e-16_ohm_m2": 19.3}, "structure": {"cell": {"a": 4.294, "b": 9.068, "c": 4.335}, "sites": [["V", "4i", 0, 0.3291, 0], ["V", "4j", 0, 0.1754, 0.5], ["W", "2a", 0, 0, 0], ["Al", "2c", 0.5, 0, 0.5]], "relaxed_in": "r²SCAN", "starting_structure": "a calculated one from the Alexandria database"}, "ground_state": {"method": "r²SCAN", "program": "dft", "energy_above_hull_meV_per_atom": 93, "magnetic_order": "antiferromagnetic", "kind_of_order_is_decided_in_this_method": false}, "notes_on_the_results": {"notes": ["The plasma frequency is 2.97 eV along b, 2.25 along a and 2.22 along c, with a root mean square of 2.51. On their own k-mesh, these sums have 0.93 states per eV and atom at the Fermi level.", "The resistivity times λ is 13.2 × 10⁻¹⁶ Ω m² along b, 18.9 along a and 19.3 along c, with a harmonic mean of 16.6.", "The remaining notes are on the crystal's structure and ground state.", "The magnetic order is undecided, since the lowest states are too close to rank with confidence. DFT often gives a metal weak moments that the real one lacks, so this one's may not be real.", "In its magnetic order, a distortion strains the crystal by up to 0.3% and shifts atoms by up to 0.02 Å, which is averaged out in the structure that is given."]}, "run_times": {"this_property": ["r²SCAN single point with band energies, 11 runs (12 atoms, 576 k-points, spin-polarised): from 32 s (bands at 126 k-points) to 54 s (bands at 320 k-points) on 16 vCPUs (AMD EPYC), summing to 7.8 min.", "BoltzTraP2, band interpolation and Boltzmann transport, 4 runs (12 atoms, 18 bands): from 6 s (126 irreducible k-points) to 31 s (2,400 irreducible k-points) on 4 vCPUs (AMD EPYC), summing to 52 s.", "Together these used 2.1 vCPU-hours."]}}